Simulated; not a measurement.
{"formula": "ZnMn2SnO6", "space_group": "R3", "property": "relaxed structure and formation energy", "method": {"name": "r²SCAN+U (U = 1.7 eV on Mn)", "program": "dft", "known_error": "On oxides and halides with a U in our tests, it missed measured formation enthalpies by 0.03 eV per atom and volumes by 1% on average. Its competing phases and elements may have used any of our builds. Put on one zero, their energies agreed within 0.13 meV per atom in nine of ten, but about one magnetic run in fifty ended in another state."}, "notes": ["A learned potential took the relaxation's first steps, and DFT finished it. No distortion of lower symmetry was looked for, except any that an order of spins or orbitals brings, so the crystal may be unstable against one.", "The values with spin–orbit coupling rest on a further run, with no atom moved and the spins started along c. All the others leave it out.", "The hull is built from a list of measured and predicted phases of these elements, in the same method. Most of those were relaxed by a learned potential and then loosely by DFT, which in a few left the potential's cell as it was.", "The energies of the metals with a U, and of O₂, F₂ and Cl₂, each have a shift that is fitted to measured formation enthalpies.", "A label such as Mn1 counts that element's sites, in the structure's order.", "The formation energy is relative to hcp Zn, Mn's fitted energy, grey Sn and O₂'s fitted energy.", "Our list of phases has no other structure of this formula, so none was compared.", "In our tests on oxides, the gap in r²SCAN with a U missed measured ones by 0.5 eV on average, and was about as often too wide as too narrow.", "r²SCAN+U can choose the wrong magnetic order, or give one to a crystal that really has none."], "structure": {"cell": {"a": 5.172, "c": 14.081}, "sites": [["Zn", "3a", 0, 0, 0], ["Mn", "3a", 0, 0, 0.2112], ["Mn", "3a", 0, 0, 0.7251], ["Sn", "3a", 0, 0, 0.5186], ["O", "9b", 0.0356, 0.6971, 0.2818], ["O", "9b", 0.0405, 0.376, 0.7905]], "relaxed_in": "r²SCAN+U (U = 1.7 eV on Mn)", "before_relaxation": {"source": "a calculated one from the Alexandria database", "space_group": "R3", "cell": {"a": 5.25, "c": 14.283}, "sites": [["Zn", "3a", 0, 0, 0], ["Mn", "3a", 0, 0, 0.2123], ["Mn", "3a", 0, 0, 0.724], ["Sn", "3a", 0, 0, 0.5182], ["O", "9b", 0.0387, 0.6964, 0.2833], ["O", "9b", 0.0399, 0.3729, 0.7908]]}}, "values": {"formation_energy_eV_per_atom": -1.881, "energy_above_hull_meV_per_atom": 88, "band_gap_eV": 0.73, "gap_is_direct": false, "least_direct_gap_eV": 0.84, "density_g_per_cm3": 5.96, "volume_Å3_per_atom": 10.87, "magnetic_order": "ferromagnetic", "kind_of_order_is_decided_in_this_method": true, "net_moment_μB_per_formula_unit": 8.0, "formation_energy_with_spin_orbit_eV_per_atom": -1.879, "band_gap_with_spin_orbit_eV": 0.73, "dimensions_of_bonding": 3, "is_polar": true, "nearest_neighbours_Å": {"Mn–O": 1.94, "Sn–O": 2.03, "Zn–O": 2.03}, "neighbours": {"Zn": "6 O (3 at 2.03 and 3 at 2.31 Å) [ZnO₆ octahedron, uneven bonds, angles 69 to 108°]", "Mn1": "6 O (3 at 1.94 and 3 at 1.95 Å) [MnO₆ octahedron, angles 84 to 96°]", "Mn2": "6 O (3 at 2.07 and 3 at 2.24 Å) [MnO₆ octahedron, angles 78 to 102°]", "Sn": "6 O (3 at 2.03 and 3 at 2.12 Å) [SnO₆ octahedron, angles 80 to 103°]", "O1": "2 Mn at 1.94 and 2.24 Å, 1 Zn at 2.03 Å and 1 Sn at 2.12 Å", "O2": "2 Mn at 1.95 and 2.07 Å, 1 Sn at 2.03 Å and 1 Zn at 2.31 Å"}, "shortest_distances_of_other_pairs_Å": {"Mn–Sn": 2.91, "Zn–Mn": 2.97, "Zn–Sn": 3.64, "Mn–Mn": 3.68}, "lowest_mixture_of_other_formulas": [{"formula": "ZnMn2O4", "space_group": "I4_1/amd", "share_of_atoms": 0.7, "formation_energy_eV_per_atom": -1.969, "structure_is_from": "the Materials Project"}, {"formula": "SnO2", "space_group": "P4_2/mnm", "share_of_atoms": 0.3, "formation_energy_eV_per_atom": -1.968, "structure_is_from": "the Materials Project"}], "energy_above_that_mixture_meV_per_atom": 88}, "notes_on_the_results": {"notes": ["Through its 6 O, Zn shares a face with 1 Mn, edges with 3 Mn, and corners with 3 Mn and 6 Sn. Through its 6 O, Mn1 shares a face with 1 Zn, edges with 3 Sn, and corners with 3 Zn and 6 Mn (Mn–O–Mn 133 to 139°). Through its 6 O, Mn2 shares a face with 1 Sn, edges with 3 Zn, and corners with 6 Mn (Mn–O–Mn 133 to 139°) and 3 Sn. Through its 6 O, Sn shares a face with 1 Mn, edges with 3 Mn, and corners with 6 Zn and 3 Mn.", "Occupations of the d shells' natural orbitals, out of 1 for each spin, with U = 1.7 eV on Mn: Mn1, majority 0.99 × 3, 0.58 × 2 and minority 0.27 × 2, 0.09 × 3; Mn2, majority 1.00 × 2, 0.99, 0.94 × 2 and minority 0.10 × 2, 0.04, 0.03 × 2.", "The band gap is indirect, from the zone-boundary point k = (0.5, 0, 0.5) to a point near k = (0.18, 0.22, 0.86). Both edges of the gap belong to the majority spin. The least direct gap within one spin lies at the zone-boundary point k = (0.5, 0, 0.5). Here k is in the reciprocal axes of the conventional cell."]}, "run_times": {"relaxation_and_ground_state": ["The learned potential PET-OMat, first guess at the structure, which DFT may not use (10 atoms): 8 s on 4 vCPUs (Intel Xeon).", "r²SCAN+U single point, 7 runs (spin-polarised): from 11 s (10 atoms, 5×5×5 k-mesh, light settings) to 27 s (10 atoms, 7×7×7 k-mesh) on 4 vCPUs (AMD EPYC), summing to 1.8 min.", "r²SCAN+U single point, 8 runs (spin-polarised): from 10 s (20 atoms, 64 k-points, light settings) to 46 s (20 atoms, 216 k-points) on 16 vCPUs (AMD EPYC), summing to 2.6 min.", "r²SCAN+U relaxation, 3 runs (spin-polarised): from 13 s (10 atoms, 98 k-points, 8 steps) to 26 s (20 atoms, 48 k-points, 7 steps) on 16 vCPUs (AMD EPYC), summing to 55 s.", "r²SCAN+U single point with band energies, 3 runs (10 atoms, 432 k-points, spin-polarised): from 13 s (bands at 15 k-points) to 27 s (bands at 249 k-points) on 16 vCPUs (AMD EPYC), summing to 54 s.", "r²SCAN+U single point with band energies (10 atoms, 5×5×5 k-mesh, bands at 17 k-points, spin-polarised): 17 s on 4 vCPUs (AMD EPYC).", "r²SCAN+U+SOC single point with band energies (10 atoms, 5×5×5 k-mesh, bands at 17 k-points): 51 s on 16 vCPUs (AMD EPYC).", "Together these used 93 vCPU-minutes."]}}